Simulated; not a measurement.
{"property": "capture of carriers at a defect's level", "host": "β-Si₃N₄", "formula": "Si3N4", "space_group": "P6_3/m", "defect": "C on a site of N next to Hf on a site of Si", "symbol": "C_N–Hf_Si", "level": "(0/-1)", "lies_on": "site 2 of N's 2 kinds (3 Si at a mean 1.74 Å in the crystal)", "series": ["Capture at the levels of C_N–Hf_Si in β-Si₃N₄", "Capture at the (0/-1) level of C_N in β-Si₃N₄, alone and with a neighbouring defect", "Capture at the (0/-1) level of Hf_Si in β-Si₃N₄, alone and with a neighbouring defect"], "method": "Every value is calculated by DFT, and not measured, in our plane-wave PAW DFT code. Each is under its method's name: the screened hybrid HSE06; DD-r²SCAN, which is r²SCAN with a share of 1/ε∞ = 0.248 of unscreened exact exchange; the middle-range hybrid HISS; or plain r²SCAN, whose gap is too narrow. The cell has 168 sites, on r²SCAN's lattice, with one mean-value k-point and smooth cutoffs centred on 480 eV (HSE06 and HISS) and 510 eV (DD-r²SCAN and r²SCAN). Each charge's start came from a search of many sites, shapes and spins in r²SCAN and HSE06, on an earlier build. HSE06 relaxed those starts. To find two states that a downhill path joins, one charge's structure is then given the other charge and relaxed. Each method relaxed both states at those spins, and followed each along the line through the minima, with closed shells kept unpolarised. Lower electronic states were searched for at both minima's structures, and not at the other points. The points take a looser SCF tolerance than the default, which moved a test's energy by under 0.2 meV. Where the carrier leaves its orbital on the defect, the difference of the two curves is extended as a straight line. Levels have Kumagai and Oba's correction (Phys. Rev. B 89, 195205), and count from that method's own band edges. The ions beyond the cell are added, as a second vibration that a point charge displaces, to the relaxation energies, Huang–Rhys factors, light, barriers and cross-sections. Cross-sections follow Alkauskas, Yan and Van de Walle (Phys. Rev. B 90, 075202), on each method's anharmonic curves. All take HSE06's electron–phonon coupling with the bands within 26 meV of the edge, uncorrected for the cell's charge, and a point charge's Sommerfeld factor at HSE06's harmonic mean mass. That analysis is by our own code. There is no spin–orbit coupling, dispersion term, vibrational entropy or narrowing of the gap by vibrations.", "lab_check": {"result": "This kind missed most of the marks that were set before it was compared with measurements. Only its levels passed. The figures are HSE06's, mostly for Si, Ge and GaN, and no gate oxide or silicon nitride was checked.", "levels": "Passed in HSE06 and DD-r²SCAN, and missed in the other two. 55 of 57 were found, and missed by 0.13 eV on average (10% of the gap), and by up to 0.67. DD-r²SCAN's missed by 0.13, HISS's by 0.18 and r²SCAN's by 0.28. Differences within a host missed by 0.14 eV, which is 90% of their mean size, though those over 0.2 eV had the right sign in 93% of pairs. The only three in oxides (Ga₂O₃ and ZnO) were all about 0.4 eV too shallow (34 to 71% of their depth). HSE06's gaps of GaN and AlN are 8% too narrow, and the other hybrids' 5 to 16% too wide. Oxides' gaps may be further off.", "relaxation_energies": "Missed. 20 were too large by 0.17 eV on average (53% of the measured mean), as an offset and not a factor, and the other hybrids' were larger still. In GaN about 0.07 eV of that comes from how the measured ones are defined. Changes within a host were good to 28%, and those over 0.1 eV had the right sign in 96% of pairs. Ten phonon energies were 37% too low, largely as they leave out the ions beyond the cell.", "light": "Missed. All 16 energies were too low, by 0.45 eV on average (17%; DD-r²SCAN's missed by 12% and HISS's by 11%) and by up to 1.3 in ZnO, though changes over 0.2 eV within a host all had the right sign. Ten widths in GaN were within 11% on average, but their order was unreliable.", "cross_sections": "Missed badly. 30 of 44 got a value. The 16 that release under three times their relaxation energy were off by a median factor of 10, and by up to 10⁵. The other 14 were off by a median factor of about 6,000, and by up to 10¹⁰ or more, nearly all too low, as were all 7 at attractive centres.", "barriers": "Missed. The cross-sections' own had a value for only 11, which missed by 0.02 eV on average, or as much as their size. Of the 16 classical barriers on the curves, 8 were under 0.1 eV, and the rest were 0.12 to 2.3 eV. So a high barrier or a small cross-section here doesn't show that the real capture is slow."}, "known_error": "A random sample, of 69 levels of 25 defects, was repeated in HSE06 in a cell about twice as large, at one k-point. In gaps over 2 eV the levels moved by 0.3% of the gap on average, the relaxation energies by 1.5% of their mean and the barriers by 5% of theirs. In narrower gaps those were 1.3%, 7% and 27%, the last mostly in a few cases. Cross-sections typically moved under twofold, but at worst by over 10⁵ (in Ge). By the later, fuller set of those repeats, about one in nine distances between the minima, and one in seven Huang–Rhys factors, moved by 10% or more. Searching 26 crossings in all coordinates changed their barriers by about 20% of their mean, and lowered 5 by over 0.1 eV. In a small cell, VASP's HSE06 repeated 172 sums of the two relaxation energies to 0.3% of their mean in the wider gaps, and to 0.5% in the narrower. In one more it ended in another electronic state, and was 55% higher. A barrier that rests on an extended curve is rough. Searching 61 defects again, with three times the random moves, found a lower state at 7 of their 183 stable charges (4%).", "definitions": "Q is the mass-weighted distance along the straight line from the higher charge's minimum (x = 0) to the lower's (x = 1). A charge's relaxation energy is its energy at the other's structure above its own minimum. Its phonon energy is from the cell's curvature along Q about that minimum, and its Huang–Rhys factor counts the phonons in its relaxation. A barrier on the curves is the least classical energy at which the two states meet, with the carrier at its band's edge. Tunnelling or a crossing off the line can make a real activation energy far lower, and a repulsive centre's field adds to it. Marcus's is (released − λ)²/4λ, for the mean relaxation energy λ, where the two are within twofold. A capture is inverted if it releases more than the final charge's relaxation energy. Light's energies are vertical ones, between the level and that band's edge. They're given where they lie in the gap and both charges keep the carrier on the defect, and don't show that it glows. A width is at half height, for a Gaussian. It takes one vibration along the line for all those in the cell, and so is narrower than they would give wherever soft and stiff ones both take part. A cross-section is for direct capture by many phonons alone, into one final structure, and is the coefficient over √(3kT/m), with the density-of-states mass. It leaves out capture through excited or hydrogen-like states, other vibrations, Auger capture and light, so a real one can be far larger. The carrier is taken to be in its band, though many oxides trap holes by themselves. A host's atom between the sites, with an empty site beside it, has sometimes just swung aside by about 1 Å, with its bonds whole. A small v is a vacancy.", "band_gap_eV": {"HSE06": 5.77, "DD-r²SCAN": 6.95, "HISS": 6.62, "r²SCAN": 4.99}, "level_above_valence_band_eV": {"HSE06": 1.79, "DD-r²SCAN": 2.41, "HISS": 2.36, "r²SCAN": 1.21}, "distance_between_the_minima_u½Å": {"HSE06": 1.9, "DD-r²SCAN": 1.9, "HISS": 1.93, "r²SCAN": 1.8}, "longest_move_of_an_atom_Å": {"HSE06": 0.12, "DD-r²SCAN": 0.13, "HISS": 0.13, "r²SCAN": 0.12}, "part_of_each_relaxation_energy_from_ions_beyond_the_cell_eV": 0.21, "states": [{"charge": 0, "net_spin_μB": 1, "structure_in_HSE06": "One C lies on a 3-fold site of N, with 2 Si at 1.79 Å and 1 Hf at 2.10 Å. One Hf lies 0.32 Å from a 4-fold site of Si, with 4 N at 1.98 to 2.66 Å and 1 C at 2.10 Å. Those two atoms are 2.10 Å apart.", "relaxation_energy_eV": {"HSE06": 0.77, "DD-r²SCAN": 0.81, "HISS": 0.84, "r²SCAN": 0.68}, "phonon_energy_meV": {"HSE06": 35, "DD-r²SCAN": 36, "HISS": 37, "r²SCAN": 35}, "Huang_Rhys_factor": {"HSE06": 17.0, "DD-r²SCAN": 18.0, "HISS": 19.0, "r²SCAN": 15.0}}, {"charge": -1, "net_spin_μB": 0, "structure_in_HSE06": "One C lies on a 3-fold site of N, with 2 Si at 1.73 Å and 1 Hf at 1.98 Å. One Hf lies on a 4-fold site of Si, with 1 C at 1.98 Å and 4 N at 2.00 to 2.84 Å. Those two atoms are 1.98 Å apart.", "relaxation_energy_eV": {"HSE06": 0.8, "DD-r²SCAN": 0.84, "HISS": 0.86, "r²SCAN": 0.75}, "phonon_energy_meV": {"HSE06": 39, "DD-r²SCAN": 40, "HISS": 40, "r²SCAN": 39}, "Huang_Rhys_factor": {"HSE06": 17.0, "DD-r²SCAN": 17.0, "HISS": 18.0, "r²SCAN": 16.0}}], "electron_capture": {"reaction": "C_N–Hf_Si(0) + e⁻ → C_N–Hf_Si(-1)", "centre": "neutral", "energy_released_eV": {"HSE06": 3.98, "DD-r²SCAN": 4.55, "HISS": 4.26, "r²SCAN": 3.78}, "barrier_on_the_curves_eV": {"HSE06": "over 2.5", "DD-r²SCAN": "over 2.5", "HISS": "over 2.5", "r²SCAN": "over 2.5"}, "Marcus's_barrier_eV": {"HSE06": "over 2.5", "DD-r²SCAN": "over 2.5", "HISS": "over 2.5", "r²SCAN": "over 2.5"}, "emitted_light_eV": {"HSE06": 3.18, "DD-r²SCAN": 3.71, "HISS": 3.41, "r²SCAN": 3.03}, "its_width_at_0_K_eV": {"HSE06": 0.52, "DD-r²SCAN": 0.53, "HISS": 0.53, "r²SCAN": 0.51}, "absorbed_light_that_frees_the_carrier_eV": {"HSE06": 4.75, "DD-r²SCAN": 5.35, "HISS": 5.1, "r²SCAN": 4.46}, "doubts_on_the_cross_section": "In HSE06 the capture releases over three times its relaxation energy, where one vibration gives far too little, and other routes usually take over.", "direct_multiphonon_cross_section_at_300_K_cm²": {"HSE06": "under 1e-24", "DD-r²SCAN": "under 1e-24", "HISS": "under 1e-24", "r²SCAN": "under 1e-24"}, "in_HSE06": {"coupling_eV_per_u½Å": 0.0023, "coupling_taken_at": "C_N–Hf_Si(-1)", "Sommerfeld_factor_at_300_K": 1.0}}, "hole_capture": {"reaction": "C_N–Hf_Si(-1) + h⁺ → C_N–Hf_Si(0)", "centre": "attractive", "energy_released_eV": {"HSE06": 1.79, "DD-r²SCAN": 2.41, "HISS": 2.36, "r²SCAN": 1.21}, "barrier_rests_on_an_extended_curve_in": "HSE06 and r²SCAN", "Marcus's_barrier_eV": {"HSE06": 0.32, "DD-r²SCAN": 0.76, "HISS": 0.68, "r²SCAN": 0.08}, "emitted_light_eV": {"HSE06": 1.02, "DD-r²SCAN": 1.6, "HISS": 1.52, "r²SCAN": 0.53}, "its_width_at_0_K_eV": {"HSE06": 0.51, "DD-r²SCAN": 0.52, "HISS": 0.53}, "absorbed_light_that_frees_the_carrier_eV": {"HSE06": 2.59, "DD-r²SCAN": 3.24, "HISS": 3.22, "r²SCAN": 1.96}, "doubts_on_the_cross_section": "An attractive centre often captures much faster through its hydrogen-like states.", "direct_multiphonon_cross_section_at_300_K_cm²": {"HSE06": 2.5e-16, "DD-r²SCAN": 3e-19, "HISS": 1.1e-18, "r²SCAN": 1.6e-14}, "its_range_among_the_hybrids_in_decades": 2.9, "in_HSE06": {"coupling_eV_per_u½Å": 0.029, "coupling_taken_at": "C_N–Hf_Si(0)", "Sommerfeld_factor_at_300_K": 21.0, "coefficient_at_300_K_cm³_per_s": 2.9e-09, "cross_section_cm²": {"150 K": 2.6e-16, "450 K": 3.5e-16}, "its_activation_energy_near_300_K_eV": 0.01}}, "agreement_between_methods": {"the_level_lies": {"in the gap's lower half": "HSE06, DD-r²SCAN, HISS and r²SCAN"}, "the_lower_barrier_on_the_curves_is": {"the hole's": "HSE06, DD-r²SCAN, HISS and r²SCAN"}, "the_electron's_capture_is": {"inverted": "HSE06, DD-r²SCAN, HISS and r²SCAN"}, "the_hole's_capture_is": {"inverted": "HSE06, DD-r²SCAN, HISS and r²SCAN"}, "range_of_λ_among_the_hybrids_as_percent_of_its_mean": 8}, "atoms_in_HSE06": {"orbital_that_takes_the_carrier": "By Löwdin's projections at x = 0.5 and one k-point, which can make like atoms differ, it has 60% on C1 (mostly p) and 14% on Hf1 (mostly d), and 1% on the half of the atoms that is furthest from the defect.", "bonds_and_near_distances_that_change_most_Å_from_0_to_-1": ["N4–Hf1 2.657 → 2.844", "C1–Hf1 2.101 → 1.980", "Si1–C1 1.790 → 1.733", "Si2–C1 1.790 → 1.733", "N1–Hf1 1.976 → 2.007", "Si2–N5 1.732 → 1.755"], "columns": "atom | place at x = 0, in Å from the defect's middle | move to x = 1, in Å | moments at x = 0 and 1, in μB | Bader charges likewise", "nearest_atoms": ["C1 | -0.97 0.41 0.00 | 0.01 0.00 0.00 | 0.57 0.00 | -2.08 -2.57", "Hf1 | 0.97 -0.41 0.00 | -0.09 0.09 0.00 | 0.09 0.00 | 2.39 2.31", "Si1 | -1.78 0.87 1.52 | 0.04 -0.01 -0.05 | 0.06 0.00 | 3.14 3.13", "Si2 | -1.78 0.87 -1.52 | 0.04 -0.01 0.05 | 0.06 0.00 | 3.14 3.13", "N1 | 0.43 -2.31 0.01 | 0.02 0.03 0.00 | 0.01 0.00 | -2.21 -2.24", "N2 | 1.64 0.28 1.74 | 0.03 -0.04 0.02 | 0.01 0.00 | -2.21 -2.24", "N3 | 1.64 0.28 -1.74 | 0.03 -0.04 -0.02 | 0.01 0.00 | -2.21 -2.24", "N4 | 3.14 -1.94 0.00 | 0.05 -0.04 0.00 | 0.00 0.00 | -2.38 -2.39", "N5 | -3.37 0.18 -1.50 | 0.01 0.00 -0.02 | 0.01 0.00 | -2.39 -2.40"]}, "curves_in_HSE06": {"columns": "x | Q in u½Å | the cell's energy in eV above its own minimum, of C_N–Hf_Si(0) | of C_N–Hf_Si(-1). Brackets mark a point that the curve leaves out, as one charge's electrons are changing their state there or before it, and a dash one that wasn't obtained.", "points": ["-2.28 | -4.32 | 2.603 | 5.606", "-1.66 | -3.15 | 1.396 | 3.806", "-1.07 | -2.04 | 0.593 | 2.389", "-0.51 | -0.96 | 0.135 | 1.307", "0.00 | 0.00 | 0.000 | 0.595", "0.25 | 0.47 | 0.034 | 0.340", "0.50 | 0.95 | 0.137 | 0.154", "0.75 | 1.42 | 0.312 | 0.039", "1.00 | 1.90 | 0.560 | 0.000", "1.47 | 2.80 | 1.231 | 0.149", "1.95 | 3.69 | (2.085) | 0.614", "2.41 | 4.57 | – | 1.415", "2.88 | 5.46 | – | 2.617"]}, "host_crystal": {"primitive_cell_Å": ["0.0000 0.0000 -2.9061", "3.8027 -6.5865 0.0000", "-7.6055 0.0000 0.0000"], "supercell_matrix": [[0, 2, 1], [0, 1, -1], [-4, -1, 0]], "nearest_image_Å": 13.2, "means_over_directions_in_r²SCAN": {"optical_permittivity": 4.02, "static_permittivity": 7.75, "mean_longitudinal_optical_phonon_meV": 130}, "masses_of_one_band_and_valley_in_HSE06": {"electron": {"density_of_states": 0.71, "harmonic_mean": 0.47}, "hole": {"density_of_states": 1.0, "harmonic_mean": 0.96}}}, "notes_on_the_results": {"notes_with_values_in_HSE06_unless_they_name_another_method": ["In the search for starts this pair at 0 and -1 lay above its separated parts at every Fermi level, so there it isn't bound, and would last only while they can't move."]}, "run_times": ["HSE06 relaxation and search for lower electronic states in our DFT code, 3 runs (168 atoms): 18 to 63 s each on one H100.", "HSE06 in our DFT code: both charges' relaxations, the points of both curves, and the searches for lower electronic states (168 atoms): 125 s on one H100.", "HSE06 relaxation of the perfect supercell, and band edges in the primitive cell, in our DFT code (168 atoms): 27 s on one H200.", "HSE06 electron–phonon couplings with the band edges in our DFT code (168 atoms): 110 s on one H100.", "DD-r²SCAN in our DFT code: both charges' relaxations, the points of both curves, and the searches for lower electronic states (168 atoms): 173 s on one H100.", "DD-r²SCAN relaxation of the perfect supercell, and band edges in the primitive cell, in our DFT code (168 atoms): 17 s on one H200.", "HISS in our DFT code: both charges' relaxations, the points of both curves, and the searches for lower electronic states (168 atoms): 226 s on one H100.", "HISS relaxation of the perfect supercell, and band edges in the primitive cell, in our DFT code (168 atoms): 37 s on one H200.", "r²SCAN in our DFT code: both charges' relaxations, the points of both curves, and the searches for lower electronic states (168 atoms): 532 s on 32 vCPUs (Intel Xeon 6975P-C).", "r²SCAN relaxation of the perfect supercell, and band edges in the primitive cell, in our DFT code (168 atoms): 12 s on 32 vCPUs (AMD EPYC)."]}